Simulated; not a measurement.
{"formula": "Cu5Ga3", "space_group": "Cmmm", "property": "Bader charges", "method": {"name": "r²SCAN, with Bader's analysis of the density", "program": "our DFT code", "known_error": "In our tests on over 100 crystals, our DFT code's and VASP's mean charges of an element differed by 0.01 e in the median, and by about 0.3 e at most, in perchlorates, where our DFT code's match a calculation with all the electrons."}, "notes": ["A Bader charge is not an oxidation state: in a salt it's usually smaller, and in an alloy it also counts how the atoms share the space.", "Our own script averages the atoms' charges, and gives any maximum of the density on a bond between two like atoms of a non-metal or metalloid to those atoms.", "Electrons between the atoms, as in an electride, count as an atom's unless the density has a maximum there."], "values": {"mean_charges_e": {"Cu": -0.09, "Ga": 0.16}, "mean_basin_volumes_Å3": {"Cu": 12.2, "Ga": 13.4}}, "structure": {"cell": {"a": 7.175, "b": 7.525, "c": 3.753}, "sites": [["Cu", "2a", 0, 0, 0], ["Cu", "4e", 0.25, 0.25, 0], ["Cu", "4h", 0.26, 0, 0.5], ["Ga", "2b", 0.5, 0, 0], ["Ga", "4j", 0, 0.2303, 0.5]], "relaxed_in": "r²SCAN", "starting_structure": "a calculated one from the Alexandria database"}, "ground_state": {"method": "r²SCAN", "program": "our DFT code", "energy_above_hull_meV_per_atom": 57, "magnetic_order": "none"}, "run_times": {"this_property": ["Our DFT code, r²SCAN single point with Bader charges (8 atoms, 900 k-points): 31 s on 4 vCPUs (Intel Xeon)."]}}